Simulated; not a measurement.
{"formula": "Si0.967Sn0.033", "space_group": "Fd-3m", "property": "random alloy", "of": {"alloy": "Si1-xSnx", "x": 0.033}, "method": {"name": "r²SCAN on a special quasirandom cell of 90 atoms, at 0 K and without the entropy of mixing; the gap is HSE06's without spin–orbit coupling, self-consistent on one k-point, plus what a dense mesh adds in the end members, and with degenerate band edges averaged", "program": "The DFT code, and icet 4.0 for the arrangement", "known_error": "In our tests on 14 alloys of tetrahedral semiconductors, the gap (with spin–orbit coupling, where that was calculated) was on average 0.2 eV narrower than the measured one (mostly at low temperature)."}, "notes": ["In our tests two codes' mixing energies differed by up to 1.3 meV per atom, which here would be 0.04 eV in the interaction parameter.", "The cell holds only 3 Sn atoms, so it is a rough stand-in for a random alloy.", "The distances are means over each shared site's 4 nearest atoms.", "Our list of phases has no other structure of this formula, so none was compared.", "Coordinates of k are in the reciprocal axes of the conventional cell."], "values": {"band_gap_eV": 1.1, "band_gap_with_spin_orbit_eV": 1.07, "gap_type": "indirect", "valence_top_at": "Γ", "conduction_bottom_at": "near k = (0.86, 0, 0)", "bowing_at_this_x_eV": null, "end_members_gaps_in_this_structure_eV": {"Si": 1.14}, "mixing_energy_meV_per_atom": 20.0, "interaction_parameter_eV_per_shared_site": 0.622, "formation_energy_eV_per_atom": 0.02, "density_g_per_cm3": 2.51, "volume_Å3_per_atom": 20.57, "volume_above_vegards_law_percent": -0.1, "mean_nearest_neighbour_distances_Å": {"Si–Si": 2.36, "Si–Sn": 2.54}}, "structure": {"origin_choice": 2, "cell": {"a": 5.48}, "sites": [[{"Si": 0.967, "Sn": 0.033}, "8a", 0.125, 0.125, 0.125]], "relaxed_in": "r²SCAN", "starting_structure": "one between the relaxed Si and Sn, both begun in the structure of Si, which is a measured one from the Crystallography Open Database"}, "ground_state": {"method": "r²SCAN", "program": "dft", "energy_above_hull_meV_per_atom": 20}, "notes_on_the_results": {"notes": ["The gap with spin–orbit coupling is HSE06's, less the 0.03 eV that the coupling takes from r²SCAN's gap in this cell.", "The bowing has no value, since Sn has no gap in this structure.", "The structure is the supercell's average, in Si's symmetry, and the atoms lie up to 0.21 Å from its sites. A learned potential took the relaxation's first steps, and DFT finished it.", "The formation energy is relative to diamond Si and grey Sn."]}, "run_times": {"this_property": ["r²SCAN single point, 5 runs (2 atoms): from 1 s (6×6×6 k-mesh, spin-polarised) to 7 s (360 k-points) on 4 vCPUs (Intel Xeon), summing to 17 s.", "r²SCAN relaxation, 3 runs (2 atoms): from 2 s (432 k-points, 3 steps) to 11 s (11×11×11 k-mesh, 4 steps) on 4 vCPUs, summing to 22 s.", "r²SCAN relaxation (90 atoms, 2×2×2 k-mesh, 4 steps): 2.9 min on 16 vCPUs (Intel Xeon).", "r²SCAN single point with band energies, 7 runs (2 atoms): from 1 s (8×8×8 k-mesh, bands at 109 k-points) to 11 s (9×9×9 k-mesh, bands at 332 k-points) on 4 vCPUs, summing to 26 s.", "r²SCAN single point with band energies (90 atoms, 1 k-point, bands at 4 k-points): 61 s on 16 vCPUs (Intel Xeon).", "The learned potential PET-MAD, first guess at the structure, which DFT may not use (2 atoms): 12 s on 4 vCPUs (Intel Xeon).", "The learned potential PET-MAD, relaxations of the shaken end members, with the choice of their supercell (90 atoms): 43 s on 4 vCPUs (Intel Xeon).", "HSE06 single point with band energies, 3 runs (2 atoms, bands at 3 k-points): from 6 s (7×7×7 k-mesh) to 26 s (45 k-points) on 16 vCPUs, summing to 44 s.", "icet and the learned potential PET-MAD, search for a special quasirandom structure, and its relaxation to start DFT from (90 atoms): 60 s on 4 vCPUs (AMD EPYC).", "r²SCAN+SOC single point with band energies (2 atoms, 45 k-points, bands at 3 k-points): 5 s on 4 vCPUs (Intel Xeon).", "r²SCAN+SOC single point with band energies (90 atoms, 1 k-point, bands at 2 k-points): 16 min on 16 vCPUs (AMD EPYC).", "HSE06 single point with unfolded bands (90 atoms, 1 k-point, bands at 2 k-points): 6.2 min on 16 vCPUs (AMD EPYC).", "Together these used 7.4 vCPU-hours.", "Its runs, timed or not, include those on its pure end members."]}}